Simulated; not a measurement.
{"formula": "RbLaW2O8", "space_group": "C2/m", "property": "point defect", "of": {"defect": "Eu on La's site"}, "method": {"name": "DD-RSH-CAM supercell at one k-point, with the atoms held where r²SCAN left them after a search in PBEsol, and corrected for its size", "program": "VASP 6.6.1, with our DFT code for the band gap and the permittivities, and pydefect 0.10.1 for the correction", "known_error": "Levels of a 4f shell weren't checked against measurement, but in r²SCAN Eu's lay 1.1 and 2.9 eV nearer the valence band, in two crystals, than an empirical model of spectra puts them."}, "notes": ["Charges from +2 to −2 were calculated, in a supercell of 96 atoms whose images lie 10.9 Å apart. There, at one mean-value k-point, away from Γ, VASP relaxed 17 defect structures with PBEsol, and then, with r²SCAN, the best at each charge that the defect held. A relaxation stops, often at its first step in the second functional, once it is predicted to gain under 4 meV more in the first or 8 meV in the second, and that gain is counted. One that runs out of steps may have up to 50 meV left. The size correction (after Kumagai and Oba) uses a static permittivity of 12.3 to 14.2 by axis.", "Each charge's spin was set by Hund's rule. An electron that might trap itself beside it wasn't sought.", "The remaining notes are on the crystal's structure and ground state.", "In a wide-gap oxide of Ti, V, Nb, Ta, Mo or W, the gap in r²SCAN is typically 0 to 15% below the measured edge of absorption, by our tests."], "caution": "Some of these results are doubtful; see the notes after them.", "values": {"stable_charges": null, "transition_levels": null}, "structure": {"cell": {"a": 10.39, "b": 10.941, "c": 7.682, "beta": 126.03}, "sites": [["Rb", "4i", 0.1853, 0, 0.5322], ["La", "4g", 0, 0.1973, 0], ["W", "4h", 0, 0.3369, 0.5], ["W", "4i", 0.3024, 0, 0.0672], ["O", "4i", 0.0836, 0, 0.9084], ["O", "4i", 0.4859, 0, 0.6547], ["O", "8j", 0.0438, 0.2389, 0.3571], ["O", "8j", 0.1667, 0.3745, 0.0519], ["O", "8j", 0.2154, 0.3743, 0.7307]], "relaxed_in": "r²SCAN", "starting_structure": "a measured one from the Crystallography Open Database"}, "ground_state": {"method": "r²SCAN", "program": "our DFT code", "energy_above_hull_meV_per_atom": 0, "magnetic_order": "none"}, "notes_on_the_results": {"notes": ["VASP then ran DD-RSH-CAM on three of the defect's structures and on the perfect cell, with the atoms held. Those are the states that were stable in r²SCAN or might become so, with any other spin that lay lowest in PBEsol but that neither of the two could hold, and the hybrid hasn't tested any other charge. The valence-band top is the perfect cell's highest level, moved by r²SCAN's step from its k-point to the true top, and the gap of 6.7 eV is DD-RSH-CAM's by our DFT code. These values leave out spin–orbit coupling, which narrows the ground state's gap by 0.08 eV. DD-RSH-CAM's share of exact exchange falls from 100% at short range to 26% at long range, which is the inverse of the crystal's electronic permittivity, and is half way between at 0.3 Å. Where a band edge is made of d levels whose shell isn't full, DD-RSH-CAM's gap can be far too wide: by 1 to 3 eV in the monoxides from MnO to NiO (Liu et al., 2020, J. Phys.: Condens. Matter 32, 015502). In our tests it is 0.7 eV too wide in TiO₂, whose shell is empty, and in LiCoO₂, whose cobalt has no moment, it is 6.5 eV where HSE06 gives 4.2.", "Its levels in DD-RSH-CAM aren't settled, since not every run finished soundly.", "Counting from the valence-band top, the study from r²SCAN's energies, in HSE06's gap of 5.2 eV, has (0/−1) at 3.18 eV. That puts (0/−1) 2.02 eV below HSE06's conduction-band bottom.", "These further numbers aren't settled. By DD-RSH-CAM's own states, at 0 and −1, (0/−1) lies 1.37 eV below the conduction-band bottom.", "Another form of this crystal is 2 meV per atom lower, so this one may be unstable to a distortion that this supercell can't hold."]}, "run_times": {"this_property": ["Our DFT code, r²SCAN DFPT permittivity and Born charges with their ground state (24 atoms, 3×3×3 k-mesh, further k-points of its own for the field's response): 16 s on 16 vCPUs (AMD EPYC).", "Our DFT code, RPA@r²SCAN dielectric matrix at one q-point with its ground state (24 atoms, 1 k-point, 1,473 empty bands, 150 eV screening cutoff): 15 s on 16 vCPUs (AMD EPYC).", "Our DFT code, DD-RSH-CAM single point (24 atoms, 16 k-points): 2.0 min on 16 vCPUs (Intel Xeon).", "Our DFT code, DD-RSH-CAM's screened stand-in single point with band energies (24 atoms, 16 k-points, bands at 4 k-points): 2.8 min on 16 vCPUs (Intel Xeon).", "Our DFT code, r²SCAN single point (24 atoms, 3×3×3 k-mesh): 12 s on 4 vCPUs (Intel Xeon 6975P-C).", "Our DFT code, HSE06 single point with band energies (24 atoms, 16 k-points, bands at 4 k-points): 57 s on 16 vCPUs (AMD EPYC).", "Our DFT code, r²SCAN single point with band energies (24 atoms, 60 k-points, bands at 4 k-points): 9 s on 16 vCPUs (Intel Xeon).", "Our DFT code, r²SCAN DFPT Γ-point phonons, permittivity and Born charges with their ground state (24 atoms, 3×3×3 k-mesh, further k-points of its own for the field's response): 6 s on one H100 GPU.", "pydefect, finite-size charge corrections, 18 runs: 2 to 4 s each on 4 vCPUs, summing to 48 s.", "Its runs, timed or not, include those on the perfect crystal, and the semilocal search for the defect's structures."]}}